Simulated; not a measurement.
{"formula": "Ni4AuIn", "space_group": "F-43m", "property": "relaxed structure and formation energy", "method": {"name": "r²SCAN", "program": "dft", "known_error": "On magnetic metals in our tests, it missed measured formation enthalpies by 0.08 eV per atom and volumes by 2% on average. Its competing phases and elements may have used any of our builds. Put on one zero, their energies agreed within 0.13 meV per atom in nine of ten, but about one magnetic run in fifty ended in another state."}, "notes": ["A learned potential took the relaxation's first steps, and DFT finished it. No distortion of lower symmetry was looked for, except any that an order of spins or orbitals brings, so the crystal may be unstable against one.", "The values with spin–orbit coupling rest on a further run, with no atom moved and the spins started along c. All the others leave it out.", "The hull is built from a list of measured and predicted phases of these elements, in the same method. Most of those were relaxed by a learned potential and then loosely by DFT, which in a few left the potential's cell as it was.", "In our tests the cohesive energies of 22 transition metals missed by 0.4 eV per atom on average, and a compound carries its elements' errors in proportion.", "The states at the Fermi level are averaged over about 0.1 eV.", "The formation energy is relative to ferromagnetic fcc Ni, fcc Au and tetragonal In.", "Our list of phases has no other structure of this formula, so none was compared."], "caution": "Some of these results are doubtful; see the notes after them.", "values": {"formation_energy_eV_per_atom": 0.019, "energy_above_hull_meV_per_atom": 112, "cohesive_energy_eV_per_atom": 4.05, "band_gap_eV": 0.0, "states_at_fermi_level_per_eV_per_atom": 0.77, "unenhanced_sommerfeld_coefficient_mJ_per_K2_per_mol_of_atoms": 1.82, "density_g_per_cm3": 11.56, "volume_Å3_per_atom": 13.09, "magnetic_order": "ferromagnetic", "kind_of_order_is_decided_in_this_method": true, "net_moment_μB_per_formula_unit": 1.58, "formation_energy_with_spin_orbit_eV_per_atom": 0.013, "band_gap_with_spin_orbit_eV": 0.0, "states_at_fermi_level_with_spin_orbit_per_eV_per_atom": 0.79, "dimensions_of_bonding": 3, "is_polar": false, "nearest_neighbours_Å": {"Ni–Ni": 2.4, "Ni–Au": 2.82, "Ni–In": 2.82}, "neighbours": {"Ni": "6 Ni (3 at 2.40 and 3 at 2.41 Å), 3 Au at 2.82 Å and 3 In at 2.82 Å [icosahedron]", "Au": "12 Ni at 2.82 Å and 4 In at 2.94 Å", "In": "12 Ni at 2.82 Å and 4 Au at 2.94 Å"}, "lowest_mixture_of_other_formulas": [{"formula": "Ni", "share_of_atoms": 0.667}, {"formula": "AuIn", "space_group": "Cmcm", "share_of_atoms": 0.333, "formation_energy_eV_per_atom": -0.28, "structure_is_from": "our own calculations"}], "energy_above_that_mixture_meV_per_atom": 112}, "structure": {"cell": {"a": 6.797}, "sites": [["Ni", "16e", 0.6252, 0.6252, 0.6252], ["Au", "4a", 0, 0, 0], ["In", "4c", 0.25, 0.25, 0.25]], "relaxed_in": "r²SCAN", "before_relaxation": {"source": "a calculated one from the Alexandria database", "space_group": "F-43m", "cell": {"a": 6.881}, "sites": [["Ni", "16e", 0.6251, 0.6251, 0.6251], ["Au", "4a", 0, 0, 0], ["In", "4c", 0.25, 0.25, 0.25]]}}, "notes_on_the_results": {"notes": ["DFT often gives a metal weak moments that the real one lacks, so this one's may not be real."]}, "run_times": {"relaxation_and_ground_state": ["The learned potential PET-OMat, first guess at the structure, which DFT may not use (6 atoms): 8 s on 4 vCPUs (AMD EPYC).", "r²SCAN single point, 7 runs: from 6 s (6 atoms, 8×8×8 k-mesh, light settings) to 42 s (12 atoms, 256 k-points, spin-polarised, light settings) on 4 vCPUs, summing to 2.5 min.", "r²SCAN relaxation, 2 runs (6 atoms, 8×8×8 k-mesh, 5 steps): 10 s and 17 s (spin-polarised) on 4 vCPUs (AMD EPYC).", "r²SCAN single point, 4 runs (spin-polarised, light settings): from 94 s (12 atoms, 256 k-points) to 2.4 min (6 atoms, 8×8×8 k-mesh) on 4 vCPUs (AMD EPYC), summing to 7.4 min.", "r²SCAN single point with band energies (6 atoms, 10×10×10 k-mesh, bands at 108 k-points, spin-polarised): 1.7 min on 4 vCPUs (Intel Xeon).", "r²SCAN single point with density of states (6 atoms, 6×6×6 k-mesh, 12×12×12 k-mesh for the density of states, spin-polarised): 43 s on 4 vCPUs (Intel Xeon).", "r²SCAN+SOC single point with density of states (6 atoms, 6×6×6 k-mesh, 12×12×12 k-mesh for the density of states): 23 s on 16 vCPUs (AMD EPYC).", "Together these used 58 vCPU-minutes."]}}